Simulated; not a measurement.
{"material": "amorphous SiO₂/largely crystalline HfO₂ with an oxide layer of 75% Nb and 25% Ba", "family": "dipole layers between amorphous silica and largely crystalline hafnia", "design": {"dopant": "Nb", "codopant": "Ba", "share": 25}, "added_cations_1e14_per_cm2": {"Ba": 1.81, "Nb": 5.44}, "method": "Learned potentials made this structure. NEP89 quenched the two films, and PET-MAD relaxed them, and then, with every mass set to 25 u, melted the middle of the stack at 5000 K, held it at 3200 K for 4.5 ps, cooled it to 1400 K in 9 ps and then to 100 K, and relaxed it. r²SCAN at 500 eV (PAW, Γ point, dipole correction) then relaxed it for up to 12 steps, towards 0.12 eV/Å. Atoms tagged 0 stayed where the potentials put them, and those tagged 2 moved as one body. The undoped stacks' and crystalline oxides' values were calculated beforehand in the DFT code, with the same PAW files. A threshold shift is the vacuum step of a blank, which is the same stack with a layer of HfO₂, less this stack's.", "check_against_measurements": "This method missed its check: for six elements, differences between mean shifts were 0.32 V off, where 0.25 was allowed and predicting no change gives 0.44. That supports a large change's direction, and not its size. The other quantities are unchecked. No measured shift was compared for Ba. No measured shift was compared for Nb.", "limits": "There is no silicon channel, gate metal or fixed charge, and the layer was put at the interface by hand. The potentials have no explicit long-range electrostatics. PET-MAD's energies favour large dipoles more than r²SCAN's do, so it probably exaggerates differences between layers. The slab's free faces can set its gap. The melt's height is fixed by an assumed volume for each oxide, which the added thickness mostly repeats.", "note": "This is one small glass. Its step scatters from glass to glass by 0.6 to 1.2 V, depending on the layer, so only the mean of many is a prediction. A state's shares are as the DFT code divides it among the atoms, and another division would give other shares.", "zero_of_the_shifts": "The blank only adds HfO₂ to HfO₂, which should shift nothing, yet its vacuum step lies 0.26 ± 0.05 V from that of the stack with no layer, for an unknown cause. So the zero of these shifts is unsure by about that much, and those from the blank were mostly more negative than the measured ones.", "threshold_shift_of_all_cells_V": {"mean": -0.672, "standard_error": 0.066, "cells": 127, "mean_from_the_stack_with_no_layer": -0.406}, "r2SCAN": {"vacuum_step_hafnia_less_silica_eV": -0.105, "slab_gap_eV": 3.036, "highest_filled_state_shares": {"O": 0.93, "Si": 0.03, "Hf": 0.0, "Nb": 0.0, "Ba": 0.03}, "lowest_empty_state_shares": {"O": 0.32, "Si": 0.02, "Hf": 0.01, "Nb": 0.65, "Ba": 0.0}, "threshold_shift_V": -1.736, "largest_force_left_eV_per_angstrom": 0.119, "dopants": {"Ba": {"effective_coordination_number": 4.5, "oxygen_bond_angstrom": 2.711, "share_of_its_oxygens_on_Si": 0.5, "share_of_its_oxygens_on_Hf": 0.2}, "Nb": {"effective_coordination_number": 4.33, "oxygen_bond_angstrom": 1.914, "share_of_its_oxygens_on_Si": 0.29, "share_of_its_oxygens_on_Hf": 0.42}}, "Si_O_Si_bridges": 44, "oxygens_on_one_Si": 8, "O_O_bonds": 0}, "structure_from_the_learned_potentials": {"cell_angstrom": [10.5, 10.5, 30.0], "elements": "O Si O Si O O Si Si O Si O Si O O O O Si O O O O Si Si O O O Si O O O O O Si O O O O Si O O O O Si O O Si Si Si O O O Si O O Si O O O O O O Si Si O O O O O Si Si Si Si O Hf O O Hf O O O Hf Hf O O O Hf O Hf O Hf O O Hf O O O O Hf O O O O O Hf Hf O O Hf Hf O O Hf Hf O Hf O O Hf O O O O O O O O Hf O Hf O Hf O O O O O O Hf O O O Hf Hf Hf O Nb O Nb O O O O O Nb Nb O O Nb O O Ba Ba O O O O O Nb O", "tags": "0011100001111100010101111001100101010111011010111111001101100000000000111122222221121211112122221211111121212222222221211112222111221212111121111111111111111111111111111", "positions_angstrom": [[10.264, 2.8, 5.561], [2.263, 7.018, 7.105], [4.765, 5.12, 13.056], [8.969, 1.622, 14.32], [3.632, 9.288, 9.71], [3.798, 2.827, 8.35], [10.419, 5.594, 7.601], [8.931, 3.667, 6.07], [3.517, 6.931, 6.102], [4.316, 8.648, 12.135], [4.685, 1.146, 10.212], [3.842, 2.493, 9.934], [8.211, 4.241, 11.679], [9.586, 0.146, 14.719], [2.628, 7.058, 8.686], [5.298, 7.05, 7.926], [6.586, 6.3, 8.518], [0.874, 9.231, 13.412], [7.691, 7.498, 8.583], [8.842, 6.668, 10.814], [1.378, 5.684, 6.922], [1.626, 10.307, 12.523], [5.736, 1.528, 14.409], [9.138, 2.442, 10.044], [1.632, 1.375, 13.002], [4.754, 1.205, 6.409], [3.985, 2.627, 6.746], [5.578, 9.353, 11.242], [0.29, 3.422, 11.847], [5.816, 10.239, 8.379], [1.142, 0.468, 6.191], [7.336, 1.561, 14.611], [9.658, 3.0, 8.631], [5.225, 2.441, 13.141], [2.437, 2.69, 6.197], [2.776, 3.575, 12.833], [10.167, 6.987, 8.377], [7.594, 5.704, 11.331], [4.548, 3.619, 10.866], [4.632, 7.034, 15.994], [7.506, 3.908, 5.283], [1.348, 8.176, 10.535], [5.014, 10.117, 9.863], [3.308, 9.922, 7.501], [8.896, 1.782, 12.632], [5.055, 7.336, 6.339], [0.504, 9.465, 10.018], [9.054, 7.514, 9.436], [6.558, 5.706, 10.047], [3.172, 9.808, 12.319], [9.445, 9.012, 9.93], [4.385, 3.679, 12.494], [1.452, 8.335, 6.597], [1.031, 9.946, 8.598], [2.859, 7.901, 10.021], [2.334, 2.336, 10.536], [5.306, 8.948, 6.115], [3.739, 7.36, 11.269], [7.012, 6.406, 12.669], [5.923, 6.235, 5.473], [10.247, 4.506, 8.783], [1.723, 9.815, 7.176], [6.281, 4.722, 6.045], [6.855, 5.044, 7.534], [4.933, 3.802, 6.117], [8.547, 2.899, 7.452], [9.44, 5.187, 6.38], [0.447, 2.175, 8.046], [0.943, 2.064, 6.476], [4.836, 10.209, 7.074], [1.706, 2.67, 12.003], [9.235, 2.972, 11.595], [4.071, 5.464, 21.049], [0.621, 9.524, 19.215], [0.662, 6.548, 24.653], [0.657, 8.99, 24.715], [9.411, 2.602, 24.292], [2.408, 6.597, 22.694], [4.157, 6.547, 24.652], [2.409, 1.35, 22.71], [2.408, 7.843, 24.284], [4.006, 4.122, 19.435], [9.675, 5.554, 19.124], [9.408, 9.322, 22.902], [2.492, 0.057, 15.24], [5.911, 2.602, 24.292], [5.906, 4.945, 19.392], [5.838, 1.515, 20.538], [2.461, 0.074, 19.123], [2.434, 6.903, 20.591], [5.905, 6.601, 22.694], [7.495, 2.733, 20.365], [0.661, 5.184, 23.176], [2.409, 4.068, 22.895], [7.66, 8.99, 24.717], [0.659, 3.746, 24.711], [7.686, 0.287, 21.075], [9.408, 7.846, 24.285], [7.478, 7.982, 20.572], [4.155, 8.004, 20.749], [7.386, 9.035, 17.41], [9.602, 3.074, 19.035], [4.132, 0.184, 21.023], [9.436, 6.924, 20.567], [4.159, 10.436, 23.193], [0.652, 0.234, 20.993], [9.412, 6.598, 22.698], [0.704, 4.169, 19.57], [7.66, 10.438, 23.195], [5.91, 4.072, 22.897], [7.66, 1.304, 24.67], [2.409, 2.6, 24.293], [0.659, 10.436, 23.193], [9.413, 4.068, 22.893], [7.662, 5.184, 23.174], [0.662, 1.303, 24.669], [4.157, 8.988, 24.713], [9.365, 1.691, 20.591], [4.16, 1.302, 24.668], [5.929, 10.447, 19.22], [7.781, 5.511, 20.985], [2.398, 5.515, 19.05], [0.668, 2.754, 20.999], [5.91, 9.326, 22.905], [7.662, 3.747, 24.707], [5.91, 1.354, 22.71], [5.908, 7.844, 24.284], [5.209, 0.005, 14.405], [7.837, 9.559, 19.332], [5.008, 2.258, 15.694], [4.159, 5.184, 23.176], [2.408, 9.323, 22.902], [2.485, 7.966, 18.608], [9.41, 1.349, 22.712], [0.785, 8.036, 20.716], [7.657, 6.55, 24.648], [2.274, 2.931, 19.007], [2.39, 1.507, 20.597], [0.734, 5.504, 21.102], [4.166, 4.771, 17.35], [4.158, 3.745, 24.709], [7.953, 4.398, 19.108], [4.151, 9.394, 19.221], [5.88, 6.662, 20.525], [7.385, 3.485, 17.355], [6.555, 7.46, 17.048], [5.155, 2.567, 18.543], [2.92, 6.57, 17.119], [9.84, 2.765, 14.965], [0.548, 9.805, 17.201], [7.513, 6.148, 17.775], [0.744, 0.061, 11.15], [5.346, 7.592, 18.636], [5.693, 6.282, 14.276], [0.506, 9.258, 15.439], [4.139, 2.699, 20.882], [9.462, 8.305, 19.085], [5.626, 3.532, 16.935], [4.655, 8.071, 13.61], [6.037, 4.872, 15.372], [1.624, 2.692, 15.721], [8.412, 8.73, 13.265], [9.424, 0.329, 19.122], [9.892, 7.922, 15.304], [1.725, 5.509, 16.443], [2.312, 8.067, 15.825], [4.405, 9.584, 17.073], [3.849, 9.368, 15.378], [6.977, 7.472, 15.096]]}, "structure_after_r2SCAN": {"cell_angstrom": [10.5, 10.5, 30.0], "elements": "O Si O Si O O Si Si O Si O Si O O O O Si O O O O Si Si O O O Si O O O O O Si O O O O Si O O O O Si O O Si Si Si O O O Si O O Si O O O O O O Si Si O O O O O Si Si Si Si O Hf O O Hf O O O Hf Hf O O O Hf O Hf O Hf O O Hf O O O O Hf O O O O O Hf Hf O O Hf Hf O O Hf Hf O Hf O O Hf O O O O O O O O Hf O Hf O Hf O O O O O O Hf O O O Hf Hf Hf O Nb O Nb O O O O O Nb Nb O O Nb O O Ba Ba O O O O O Nb O", "tags": "0011100001111100010101111001100101010111011010111111001101100000000000111122222221121211112122221211111121212222222221211112222111221212111121111111111111111111111111111", "positions_angstrom": [[10.264, 2.8, 5.561], [2.263, 7.018, 7.105], [4.788, 5.385, 12.995], [9.072, 1.788, 14.313], [3.614, 9.345, 9.7], [3.798, 2.827, 8.35], [10.419, 5.594, 7.601], [8.931, 3.667, 6.07], [3.517, 6.931, 6.102], [4.314, 8.782, 12.062], [4.7, 1.217, 10.203], [3.868, 2.579, 9.948], [8.228, 4.306, 11.686], [9.641, 0.292, 14.676], [2.628, 7.058, 8.686], [5.298, 7.05, 7.926], [6.586, 6.3, 8.518], [0.939, 9.375, 13.419], [7.691, 7.498, 8.583], [8.904, 6.682, 10.78], [1.378, 5.684, 6.922], [1.651, 10.461, 12.494], [5.857, 1.836, 14.382], [9.144, 2.479, 10.054], [1.632, 1.519, 12.944], [4.754, 1.205, 6.409], [3.985, 2.627, 6.746], [5.592, 9.425, 11.183], [0.323, 3.572, 11.79], [5.816, 10.239, 8.379], [1.142, 0.468, 6.191], [7.446, 1.862, 14.626], [9.658, 3.0, 8.631], [5.341, 2.75, 13.122], [2.437, 2.69, 6.197], [2.828, 3.755, 12.788], [10.167, 6.987, 8.377], [7.64, 5.764, 11.313], [4.578, 3.747, 10.826], [4.785, 7.422, 15.902], [7.506, 3.908, 5.283], [1.345, 8.2, 10.53], [5.002, 10.188, 9.843], [3.308, 9.922, 7.501], [8.983, 1.881, 12.626], [5.055, 7.336, 6.339], [0.503, 9.491, 10.022], [9.062, 7.54, 9.416], [6.581, 5.73, 10.052], [3.182, 9.95, 12.242], [9.444, 9.038, 9.911], [4.426, 3.918, 12.457], [1.452, 8.335, 6.597], [1.031, 9.946, 8.598], [2.857, 7.942, 10.006], [2.363, 2.445, 10.542], [5.306, 8.948, 6.115], [3.744, 7.447, 11.264], [7.1, 6.552, 12.616], [5.923, 6.235, 5.473], [10.247, 4.506, 8.783], [1.723, 9.815, 7.176], [6.281, 4.722, 6.045], [6.855, 5.044, 7.534], [4.933, 3.802, 6.117], [8.547, 2.899, 7.452], [9.44, 5.187, 6.38], [0.447, 2.175, 8.046], [0.943, 2.064, 6.476], [4.836, 10.209, 7.074], [1.745, 2.837, 12.003], [9.284, 3.064, 11.586], [4.332, 6.118, 20.908], [0.876, 10.135, 19.098], [0.921, 7.22, 24.501], [0.916, 9.661, 24.563], [9.671, 3.274, 24.14], [2.667, 7.269, 22.543], [4.417, 7.218, 24.5], [2.668, 2.021, 22.559], [2.667, 8.515, 24.132], [4.291, 4.715, 19.364], [9.922, 6.162, 18.978], [9.667, 9.994, 22.75], [2.64, 0.335, 15.077], [6.17, 3.273, 24.14], [6.17, 5.522, 19.294], [6.098, 2.098, 20.385], [2.716, 0.694, 18.948], [2.69, 7.55, 20.463], [6.165, 7.273, 22.542], [7.769, 3.349, 20.207], [0.92, 5.856, 23.024], [2.668, 4.739, 22.743], [7.919, 9.662, 24.565], [0.918, 4.418, 24.559], [7.943, 0.909, 20.897], [9.668, 8.517, 24.133], [7.732, 8.607, 20.381], [4.414, 8.653, 20.617], [7.605, 9.553, 17.227], [9.885, 3.671, 18.836], [4.383, 0.82, 20.851], [9.688, 7.547, 20.409], [4.418, 11.108, 23.041], [0.911, 0.877, 20.831], [9.671, 7.269, 22.546], [0.959, 4.793, 19.426], [7.919, 11.109, 23.043], [6.17, 4.744, 22.746], [7.92, 1.976, 24.518], [2.669, 3.271, 24.141], [0.918, 11.108, 23.041], [9.672, 4.739, 22.741], [7.922, 5.856, 23.022], [0.922, 1.974, 24.517], [4.416, 9.66, 24.561], [9.616, 2.313, 20.426], [4.42, 1.974, 24.516], [6.174, 10.998, 19.06], [8.044, 6.149, 20.824], [2.688, 6.103, 18.958], [0.911, 3.4, 20.848], [6.169, 9.998, 22.753], [7.922, 4.418, 24.555], [6.169, 2.025, 22.559], [6.168, 8.516, 24.132], [5.333, 0.315, 14.269], [8.092, 10.162, 19.134], [5.161, 2.553, 15.693], [4.418, 5.855, 23.024], [2.667, 9.994, 22.75], [2.717, 8.542, 18.504], [9.669, 2.02, 22.56], [1.029, 8.682, 20.594], [7.916, 7.221, 24.496], [2.534, 3.525, 18.873], [2.656, 2.13, 20.452], [0.988, 6.152, 20.94], [4.417, 5.208, 17.266], [4.418, 4.417, 24.557], [8.205, 4.992, 18.941], [4.392, 9.974, 19.058], [6.145, 7.275, 20.384], [7.573, 3.992, 17.245], [6.736, 7.99, 16.904], [5.411, 3.059, 18.527], [3.099, 6.971, 17.06], [9.976, 2.904, 14.948], [0.79, 10.45, 17.057], [7.736, 6.701, 17.606], [0.721, 0.103, 11.137], [5.563, 8.113, 18.5], [5.78, 6.568, 14.185], [0.656, 9.536, 15.442], [4.389, 3.327, 20.804], [9.733, 8.916, 18.915], [5.814, 3.91, 16.848], [4.685, 8.302, 13.548], [6.184, 5.184, 15.259], [1.563, 2.638, 16.163], [8.736, 8.769, 13.209], [9.68, 0.944, 18.954], [10.059, 8.187, 15.518], [1.903, 5.874, 16.467], [2.442, 8.417, 15.789], [4.635, 10.002, 16.897], [4.016, 9.681, 15.238], [7.076, 7.82, 14.932]]}, "run_times": ["melt and quench of 2 cells with the learned potential PET-MAD, 64 runs (169 atoms): 2,236 to 5,344 s each on 4 vCPUs (AMD EPYC, Intel Xeon).", "r²SCAN relaxation, 127 runs (169 atoms): 127 to 1,087 s each on 16 vCPUs (AMD EPYC, Intel Xeon).", "HSE06 single point, 4 runs (169 atoms): 777 to 958 s each on 16 vCPUs (Intel Xeon)."]}